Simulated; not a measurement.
{"formula": "La4Ir4Ge3", "space_group": "C2/c", "property": "electric field gradients and quadrupole couplings", "method": {"name": "r²SCAN", "program": "dft", "known_error": "These runs use's own PAW data, which differ from the ground state's."}, "notes": ["The gradients are for atoms at rest. Vzz is the tensor's principal value of largest size. A coupling is the size of eQVzz/h, for the isotope's tabulated quadrupole moment Q (Stone, IAEA, INDC(NDS)-0833, 2021). A site's number counts its element's sites in the structure's order.", "Spin–orbit coupling is left out, which can move the gradients at and beside Ir. In our tests it moved some heavy elements' by next to nothing, and Bi's in Bi₂Se₃ by over half.", "At La1, La2, Ge1 and Ge2, a coarser mesh of k-points may change the gradient by up to a quarter, or by 0.04 × 10²¹ V/m² where it is small."], "caution": "Some of these results are doubtful; see the notes after them.", "values": {"sites": {"La1": {"Vzz_1e21_V_per_m2": -15.5, "asymmetry": 0.85, "isotope": "139La", "quadrupole_coupling_size_MHz": 77.3, "highest_NQR_line_MHz": 15.3}, "La2": {"Vzz_1e21_V_per_m2": -10.7, "asymmetry": 0.79, "isotope": "139La", "quadrupole_coupling_size_MHz": 53.3, "highest_NQR_line_MHz": 10.7}, "Ir1": {"Vzz_1e21_V_per_m2": 38.3, "asymmetry": 0.03, "Vzz_axis": "at 89° to its shortest bond (to Ge)", "isotope": "191Ir", "quadrupole_coupling_size_MHz": 756, "highest_NQR_line_MHz": 378}, "Ir2": {"Vzz_1e21_V_per_m2": 38.3, "asymmetry": 0.22, "Vzz_axis": "at 83° to its shortest bond (to Ge)", "isotope": "191Ir", "quadrupole_coupling_size_MHz": 756, "highest_NQR_line_MHz": 381}, "Ge1": {"Vzz_1e21_V_per_m2": -4.37, "asymmetry": 0.05, "isotope": "73Ge", "quadrupole_coupling_size_MHz": 20.7, "highest_NQR_line_MHz": 3.45}, "Ge2": {"Vzz_1e21_V_per_m2": -4.92, "asymmetry": 0.64, "isotope": "73Ge", "quadrupole_coupling_size_MHz": 23.3, "highest_NQR_line_MHz": 3.75}}}, "structure": {"cell": {"a": 21.131, "b": 5.978, "c": 8.144, "beta": 111.58}, "sites": [["La", "8f", 0.0687, 0.1472, 0.1747], ["La", "8f", 0.1712, 0.3924, 0.9088], ["Ir", "8f", 0.0596, 0.3543, 0.5248], ["Ir", "8f", 0.2165, 0.1441, 0.3246], ["Ge", "4e", 0, 0.6113, 0.25], ["Ge", "8f", 0.1751, 0.1267, 0.5773]], "relaxed_in": "r²SCAN", "starting_structure": "a guess, made by putting other elements into another crystal's structure, and relaxing or resizing it with learned potentials"}, "ground_state": {"method": "r²SCAN", "program": "dft", "energy_above_hull_meV_per_atom": 0, "magnetic_order": "none"}, "notes_on_the_results": {"notes": ["By Löwdin's projections in the DFT code, Ir1's d orbitals hold 8.09 electrons, and dxy + dx²−y² − (dxz + dyz)/2 − dz² is −0.16, with z along the axis of Vzz; Ir2's d orbitals hold 8.08 electrons, and dxy + dx²−y² − (dxz + dyz)/2 − dz² is −0.17, with z along the axis of Vzz. These counts move charge from anions to cations, so they compare only between sites with like neighbours, and to about 0.03 electron. A positive imbalance makes Vzz more positive, but uneven p orbitals, which aren't counted, often outweigh it.", "The gradient at Ir1 and Ir2 is less sure than the known error says.", "Where the asymmetry is near 1, Vzz's sign and axis say little."]}, "run_times": {"this_property": ["r²SCAN single point with electric field gradients (22 atoms, 384 k-points): 2.9 min on 16 vCPUs (Intel Xeon).", "r²SCAN single point with electric field gradients on a coarser k-mesh as a check (22 atoms, 200 k-points): 49 s on 16 vCPUs (Intel Xeon).", "r²SCAN single point (22 atoms, 200 k-points): 50 s on 16 vCPUs (AMD EPYC).", "Together these used 72 vCPU-minutes."]}}